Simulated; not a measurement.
{"formula": "ZnS", "space_group": "F-43m", "property": "relaxed structure and ground state", "method": {"name": "LDA", "program": "dft", "in_general": "The crystal is relaxed with density functional theory in a plane-wave PAW code, using LDA, the local density approximation, with spin. DFT starts from a learned potential's guess (PET-MAD or PET-OMat) where that lies near the starting structure, and from the starting structure too where the guess goes far. A few collinear magnetic orders are tried wherever a moment survives, and the relaxation keeps the starting symmetry unless such an order lowers it. All this is at 0 K, for perfectly ordered crystals, without zero-point energy, spin–orbit coupling, a Hubbard U or long-range dispersion forces.", "caveats": ["Its PAW files were made for PBE, and in tests two programs' LDA formation energies typically differed by 0.01 eV per atom, and by 0.02 in oxides."]}, "values": {"volume_Å3_per_atom": 18.58, "density_g_per_cm3": 4.36, "formation_energy_eV_per_atom": -0.846, "band_gap_eV": 2.12, "least_direct_gap_eV": 2.12, "magnetic_order": "none"}, "structure": {"cell": {"a": 5.297}, "sites": [["Zn", "4a", 0, 0, 0], ["S", "4c", 0.25, 0.25, 0.25]], "relaxed_in": "LDA", "starting_structure": "a measured one from the Crystallography Open Database", "before_relaxation": {"space_group": "F-43m", "cell": {"a": 5.409}, "sites": [["Zn", "4a", 0, 0, 0], ["S", "4c", 0.25, 0.25, 0.25]]}}, "measured": ["Measured at an unlisted temperature: a = 5.409 Å (Skinner, American Mineralogist 46, 1399, 1961; COD 9000107). The relaxed volume is 6.1% smaller."], "notes_on_the_results": {"notes": ["Relaxed ZnS: space group F-43m, 2 atoms in the primitive cell, 18.58 Å³ per atom, 4.36 g/cm³", "Neighbours: Zn has 4 S at 2.29 Å [ZnS₄ tetrahedron]. S has 4 Zn at 2.29 Å. The shortest Zn–Zn distance is 3.75 Å.", "Formation energy: −0.846 eV per atom, from hcp Zn (space group P6_3/mmc) and orthorhombic S₈ (space group Fddd).", "Magnetism: no moments survive from a start with parallel spins.", "Band gap (LDA): 2.12 eV, direct, at Γ."]}, "run_times": {"this_calculation": ["LDA single point, 2 runs (2 atoms): 1 s (1,024 k-points) and 4 s (6×6×6 k-mesh, spin-polarised) on 4 vCPUs (Intel Xeon).", "LDA relaxation (2 atoms, 6×6×6 k-mesh, 4 steps): 5 s on 4 vCPUs (Intel Xeon).", "LDA single point with band energies, 2 runs (2 atoms, 6×6×6 k-mesh): 2 s (bands at 2 k-points) and 3 s (bands at 68 k-points) on 4 vCPUs (Intel Xeon).", "Together these used 60 vCPU-seconds."]}}